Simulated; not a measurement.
{"formula": "SrZn11", "space_group": "I4_1/amd", "property": "phonon-limited electrical resistivity", "method": {"name": "Harmonic phonons and their coupling to the electrons by linear response in r²SCAN, without spin–orbit coupling, and then the Boltzmann equation, whose result our own script scales to the converged plasma energy", "program": "dft", "known_error": "In our tests it gave 0.35 to 1.6 times the measured resistivities of 37 compounds, and typically 0.85 times."}, "notes": ["The mesh of phonons stands for a supercell 14 Å wide. The electrons' smearing of 0.4 eV, with which the phonons were calculated, can hide a weak charge-density wave. For the sums over the Fermi surface, the phonons and their coupling were interpolated onto a much denser mesh.", "The resistivity that is given without an axis is the inverse of the conductivity's mean over directions, the mean free path is a mean too, and the plasma energy a root mean square.", "The mean free path isn't scaled to the converged plasma energy, and its convergence with the mesh for the Fermi surface wasn't checked. With an eighth of the points on the mesh for the Fermi surface, the resistivity comes out within 1%, and the wire's differs by under 1%. The full mesh's density of states is within 3% of the converged one. The phonons' own mesh wasn't refined.", "In our tests on 20 superconductors, λ in r²SCAN was typically 1.5 times the value inferred from experiment."], "values": {"resistivity_300K_microohm_cm": 16, "resistivity_by_axis_300K_microohm_cm": {"a": 15, "c": 18}, "resistivity_rise_300K_percent_per_K": 0.35, "resistivity_77K_microohm_cm": 2.7, "resistivity_of_8nm_wire_along_best_of_three_axes_300K_microohm_cm": 37, "current_weighted_mean_free_path_300K_nm": 17, "drude_lifetime_300K_fs": 18, "electronic_thermal_conductivity_by_wiedemann_franz_300K_W_per_m_K": 47, "plasma_energy_eV": 4.2, "plasma_energy_by_axis_eV": {"a": 4.4, "c": 3.9}, "root_mean_square_fermi_speed_1e6_m_per_s": 0.81, "states_of_both_spins_at_fermi_level_per_eV_per_atom": 0.16, "electron_phonon_coupling_lambda": 0.25, "transport_electron_phonon_coupling": 0.25, "phonon_energy_below_which_half_of_the_transport_coupling_lies_meV": 14, "phonon_energy_below_which_half_of_the_resistivity_at_77K_lies_meV": 13}, "structure": {"origin_choice": 2, "cell": {"a": 10.594, "c": 6.801}, "sites": [["Sr", "4a", 0, 0.75, 0.125], ["Zn", "4b", 0, 0.25, 0.375], ["Zn", "8d", 0, 0, 0.5], ["Zn", "32i", 0.1231, 0.0431, 0.1817]], "relaxed_in": "r²SCAN", "starting_structure": "a measured one from the Crystallography Open Database"}, "ground_state": {"method": "r²SCAN", "program": "dft", "energy_above_hull_meV_per_atom": 16, "magnetic_order": "none"}, "notes_on_the_results": {"notes": ["In μΩ cm, the resistivity is 1207 times the transport coupling, λ_tr, over the square of the plasma energy in eV, times 0.97 for how fully 300 K excites the phonons, and times 0.95 for the rest: the current favours the states that scatter least, and the bands change within kT of the Fermi level. The rise with temperature and the value at 77 K are by Ziman's formula, which at 77 K lay 10 to 80% above the full Boltzmann equation in our tests.", "The wire is a square one along a, the best of three directions at right angles, whose walls scatter every electron diffusely. Wires in other directions may differ: in our two tests on cubic metals, they gave up to 7% more in NiAl, and about twice as much in ReO₃."]}, "run_times": {"this_property": ["r²SCAN single point (24 atoms, 32 k-points): 15 s on 4 vCPUs (Intel Xeon).", "r²SCAN single point (24 atoms, 256 k-points): 23 s on 16 vCPUs (Intel Xeon).", "r²SCAN relaxation (24 atoms, 96 k-points, 2 steps): 9 s on 16 vCPUs (Intel Xeon).", "r²SCAN DFPT electron–phonon coupling with its ground state, Boltzmann resistivity and Eliashberg equations (24 atoms, 4×4×4 k-mesh, 2×2×2 q-mesh, 12×12×12 fine k- and q-mesh): 1.9 h on 60 vCPUs (Intel Xeon).", "Together these used 116 vCPU-hours."]}}